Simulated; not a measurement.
{"formula": "Sr4AlNbO8", "space_group": "P2_1/c", "property": "dielectric response", "method": {"name": "r²SCAN perturbation theory, at 0 K", "program": "dft", "known_error": "In our tests against measurements, in r²SCAN, electronic permittivities under 5, in transition metals' compounds, were typically 10% off (4 crystals), and static ones from 20 to 40 were 16% off (20, mostly measured at room temperature)."}, "notes": ["The indices and the reflectance, at normal incidence, hold well below the gap and above the vibrations, and the polarisability is by Clausius and Mossotti's relation. A single permittivity is a mean over directions, and the single index and the reflectance follow from the mean electronic permittivity. The principal indices are listed lowest first, and the birefringence is their spread.", "Tensors have x along a and y in the plane of a and b, and a Born tensor is that of the atom at its site's listed position, with a row for each direction of the field. An element's sites are numbered in the structure's order.", "The listed frequencies are harmonic, at Γ and transverse, with each degenerate set given once. Stability away from Γ wasn't calculated.", "The remaining notes are on the crystal's structure and ground state.", "In a wide-gap oxide of Ti, V, Nb, Ta, Mo or W, the gap in r²SCAN is typically 0 to 15% below the measured edge of absorption, by our tests."], "structure": {"cell": {"a": 7.175, "b": 5.821, "c": 19.715, "beta": 97.55}, "sites": [["Sr", "4e", 0.0019, 0.2499, 0.3651], ["Sr", "4e", 0.2115, 0.2205, 0.5463], ["Sr", "4e", 0.3611, 0.7162, 0.7906], ["Sr", "4e", 0.4738, 0.7516, 0.0966], ["Al", "4e", 0.2321, 0.7163, 0.4428], ["Nb", "4e", 0.1609, 0.2406, 0.7111], ["O", "4e", 0.0026, 0.5108, 0.7442], ["O", "4e", 0.049, 0.7099, 0.8747], ["O", "4e", 0.1604, 0.699, 0.0219], ["O", "4e", 0.2526, 0.0844, 0.9431], ["O", "4e", 0.2885, 0.0333, 0.1617], ["O", "4e", 0.2964, 0.5097, 0.1786], ["O", "4e", 0.3212, 0.2239, 0.2948], ["O", "4e", 0.439, 0.6589, 0.9216]], "relaxed_in": "r²SCAN", "starting_structure": "a calculated one from the Materials Project"}, "values": {"static_permittivity": 28.7, "electronic_permittivity": 3.64, "ionic_permittivity": 25.0, "refractive_index": 1.91, "principal_refractive_indices": [1.895, 1.905, 1.921], "birefringence": 0.027, "reflectance_below_the_gap": 0.097, "electronic_polarisability_Å3_per_formula_unit": 22.8, "static_permittivity_tensor": [[42.6, 0, -3.2], [0, 26.7, 0], [-3.2, 0, 16.8]], "electronic_permittivity_tensor": [[3.6, 0, -0.02], [0, 3.69, 0], [-0.02, 0, 3.62]], "born_charges_e": [{"site": "Sr1", "mean": 2.4, "tensor": [[2.05, 0.15, -0.01], [0.15, 2.58, 0.08], [0.06, 0.04, 2.56]]}, {"site": "Sr2", "mean": 2.47, "tensor": [[2.33, 0.01, -0.15], [0.03, 2.2, -0.06], [-0.08, -0.08, 2.87]]}, {"site": "Sr3", "mean": 2.44, "tensor": [[2.83, 0.07, 0.26], [0.05, 2.43, -0.11], [0.09, 0.01, 2.08]]}, {"site": "Sr4", "mean": 2.72, "tensor": [[2.86, 0.03, 0], [0.07, 2.57, -0.01], [0.03, 0.02, 2.73]]}, {"site": "Al", "mean": 2.57, "tensor": [[2.52, 0, 0.08], [0.03, 2.32, 0.01], [0.08, -0.07, 2.86]]}, {"site": "Nb", "mean": 6.09, "tensor": [[5.84, 0.05, -0.31], [0.12, 6.87, 0.04], [-0.3, 0.15, 5.55]]}, {"site": "O1", "mean": -2.73, "tensor": [[-2.71, 1.41, 0.84], [1.58, -3.59, -0.89], [0.79, -0.73, -1.9]]}, {"site": "O2", "mean": -2.33, "tensor": [[-2.36, -0.02, -0.75], [-0.02, -1.7, -0.04], [-0.89, -0.03, -2.93]]}, {"site": "O3", "mean": -2.18, "tensor": [[-1.97, -0.01, 0.07], [-0.07, -1.93, 0.21], [0.1, 0.19, -2.65]]}, {"site": "O4", "mean": -2.22, "tensor": [[-2.0, -0.07, 0.02], [-0.01, -2.34, 0], [0.01, -0.1, -2.31]]}, {"site": "O5", "mean": -2.37, "tensor": [[-2.27, 0.69, 0.63], [0.66, -2.74, -0.68], [0.5, -0.59, -2.1]]}, {"site": "O6", "mean": -2.39, "tensor": [[-2.39, -0.8, 0.41], [-0.77, -2.98, 0.52], [0.3, 0.47, -1.79]]}, {"site": "O7", "mean": -2.31, "tensor": [[-2.26, 0.17, -1.13], [0.17, -1.78, 0.24], [-0.72, 0.19, -2.89]]}, {"site": "O8", "mean": -2.15, "tensor": [[-2.47, 0.27, 0.04], [0.28, -1.89, -0.05], [0.02, -0.12, -2.08]]}], "infrared_active_frequencies_cm-1": [48, 49, 63, 64, 76, 91, 93, 95, 99, 99, 103, 116, 116, 118, 124, 133, 135, 136, 143, 151, 151, 153, 154, 164, 169, 174, 176, 182, 189, 195, 202, 207, 212, 216, 217, 223, 225, 239, 239, 251, 252, 261, 263, 267, 278, 300, 306, 321, 328, 346, 351, 359, 368, 374, 376, 402, 404, 408, 427, 435, 437, 446, 447, 463, 475, 527, 551, 587, 589, 624, 653, 666, 678, 703, 709, 732, 733, 766, 775, 802, 815], "permittivity_that_each_adds": [9.06, 0.92, 0.2, 0.18, 0.92, 0.16, 0.14, 0.05, 0.11, 1.57, 0.04, 0.25, 0.04, 0.01, 0.28, 0.0, 0.05, 0.1, 0.5, 0.35, 0.13, 1.03, 0.05, 0.02, 1.38, 0.29, 0.11, 0.58, 0.22, 0.19, 0.13, 0.18, 0.0, 0.79, 0.14, 0.97, 0.08, 0.03, 0.08, 0.19, 0.61, 0.04, 0.26, 0.14, 0.01, 0.3, 0.0, 0.05, 0.51, 0.0, 0.0, 0.0, 0.0, 0.16, 0.03, 0.03, 0.06, 0.0, 0.0, 0.04, 0.07, 0.04, 0.0, 0.04, 0.0, 0.2, 0.27, 0.01, 0.08, 0.01, 0.28, 0.02, 0.1, 0.0, 0.02, 0.08, 0.0, 0.04, 0.0, 0.0, 0.0], "other_optical_frequencies_cm-1": [40, 41, 57, 63, 70, 71, 81, 83, 90, 91, 96, 100, 107, 110, 111, 113, 117, 118, 123, 128, 133, 138, 141, 147, 147, 159, 169, 172, 173, 185, 186, 191, 199, 208, 209, 218, 219, 224, 228, 229, 232, 241, 255, 263, 270, 275, 289, 291, 297, 315, 319, 333, 341, 348, 351, 358, 376, 388, 402, 409, 416, 434, 437, 439, 476, 476, 479, 483, 527, 557, 587, 588, 624, 656, 661, 690, 690, 718, 718, 754, 754, 766, 800, 814], "highest_polar_longitudinal_frequency_cm-1": 815}, "measured": ["Measured: static permittivity 22 (ceramic, at 10.25 GHz).", "Measured: static permittivity 22 (ceramic, microwave frequency)."], "ground_state": {"method": "r²SCAN", "program": "dft", "energy_above_hull_meV_per_atom": 5, "magnetic_order": "none"}, "notes_on_the_results": {"notes": ["Of the 25.0 that the ions add to the mean permittivity, 9.06 comes from the vibration at 48 cm⁻¹ (kinetic energy 86% Sr and 12% O). The polar vibrations' mean frequency, weighted by what each adds and taken over inverse squares, is 70 cm⁻¹.", "The lowest optical vibration's kinetic energy is 86% Sr, and the highest one's 95% O.", "The structure's symmetry forbids piezoelectricity."]}, "run_times": {"this_property": ["r²SCAN DFPT Γ-point phonons, permittivity and Born charges with their ground state (56 atoms, 12 k-points, further k-points of its own for the field's response): 4.1 min on 16 vCPUs (AMD EPYC)."]}}